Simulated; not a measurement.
{"material": "amorphous SiO₂/largely crystalline HfO₂ with an oxide layer of 75% Sr and 25% La", "family": "dipole layers between amorphous silica and largely crystalline hafnia", "design": {"dopant": "La", "codopant": "Sr", "share": 75}, "added_cations_1e14_per_cm2": {"La": 1.81, "Sr": 5.44}, "method": "Learned potentials made this structure. NEP89 quenched the two films, and PET-MAD relaxed them, and then, with every mass set to 25 u, melted the middle of the stack at 5000 K, held it at 3200 K for 4.5 ps, cooled it to 1400 K in 9 ps and then to 100 K, and relaxed it. r²SCAN at 500 eV (PAW, Γ point, dipole correction) then relaxed it for up to 12 steps, towards 0.12 eV/Å. Atoms tagged 0 stayed where the potentials put them, and those tagged 2 moved as one body. The undoped stacks' and crystalline oxides' values were calculated beforehand in the DFT code, with the same PAW files. A threshold shift is the vacuum step of a blank, which is the same stack with a layer of HfO₂, less this stack's.", "check_against_measurements": "This method missed its check: for six elements, differences between mean shifts were 0.32 V off, where 0.25 was allowed and predicting no change gives 0.44. That supports a large change's direction, and not its size. The other quantities are unchecked. Measured with Sr alone, in other stacks: the most negative of five caps of unknown dose (Kirsch et al., Applied Physics Letters, 2008), whose shifts were 0.25 to 0.6 V in size (Sivasubramani et al., VLSI Symposium 2007).", "limits": "There is no silicon channel, gate metal or fixed charge, and the layer was put at the interface by hand. The potentials have no explicit long-range electrostatics. PET-MAD's energies favour large dipoles more than r²SCAN's do, so it probably exaggerates differences between layers. The slab's free faces can set its gap. The melt's height is fixed by an assumed volume for each oxide, which the added thickness mostly repeats.", "note": "This is one small glass. Its step scatters from glass to glass by 0.6 to 1.2 V, depending on the layer, so only the mean of many is a prediction. A state's shares are as the DFT code divides it among the atoms, and another division would give other shares.", "zero_of_the_shifts": "The blank only adds HfO₂ to HfO₂, which should shift nothing, yet its vacuum step lies 0.26 ± 0.05 V from that of the stack with no layer, for an unknown cause. So the zero of these shifts is unsure by about that much, and those from the blank were mostly more negative than the measured ones.", "threshold_shift_of_all_cells_V": {"mean": -1.017, "standard_error": 0.077, "cells": 128, "mean_from_the_stack_with_no_layer": -0.752}, "r2SCAN": {"vacuum_step_hafnia_less_silica_eV": -0.331, "slab_gap_eV": 4.351, "highest_filled_state_shares": {"O": 0.95, "Si": 0.0, "Hf": 0.05, "Sr": 0.0, "La": 0.0}, "lowest_empty_state_shares": {"O": 0.49, "Si": 0.04, "Hf": 0.45, "Sr": 0.02, "La": 0.01}, "threshold_shift_V": -1.46, "largest_force_left_eV_per_angstrom": 0.051, "dopants": {"La": {"effective_coordination_number": 6.35, "oxygen_bond_angstrom": 2.481, "share_of_its_oxygens_on_Si": 0.47, "share_of_its_oxygens_on_Hf": 0.73}, "Sr": {"effective_coordination_number": 5.81, "oxygen_bond_angstrom": 2.587, "share_of_its_oxygens_on_Si": 0.51, "share_of_its_oxygens_on_Hf": 0.6}}, "Si_O_Si_bridges": 42, "oxygens_on_one_Si": 13, "O_O_bonds": 0}, "structure_from_the_learned_potentials": {"cell_angstrom": [10.5, 10.5, 29.0], "elements": "O O Si O Si O Si O O O O Si O Si O O Si O O O O O O Si O O O O Si O O O Si Si Si O O Si O O Si O Si O O Si Si O O Si O Si Si O Si Si O O O O O O O O O O O Si O O Si Si Hf O O Hf O Hf Hf O O O O O O Hf O Hf O O O O O Hf Hf O Hf Hf O O Hf Hf O O Hf Hf Hf O O Hf O Hf O O O O O O Hf Hf O O O Hf O Hf O O O O O O O O O O O O Hf O O O Hf Hf Sr O O O Sr O O Sr O Sr O La La Sr O O Sr", "tags": "11100011000100101010111111001111011110100100110001010000101110011011010122222211221222221121222212211121121121211122221212121121112111112112112111111111111111111", "positions_angstrom": [[6.4, 6.75, 14.404], [2.876, 5.598, 9.918], [1.263, 5.82, 10.544], [10.055, 2.446, 8.95], [4.059, 4.326, 6.0], [10.076, 6.903, 7.792], [2.873, 6.668, 15.621], [5.009, 2.054, 12.446], [9.13, 8.247, 5.914], [6.52, 6.773, 7.755], [8.006, 0.011, 5.846], [5.137, 9.629, 10.878], [5.602, 4.932, 5.935], [1.937, 6.441, 5.693], [1.265, 7.392, 9.744], [5.473, 0.71, 6.583], [7.978, 6.67, 14.049], [7.048, 4.171, 7.987], [8.952, 7.688, 14.856], [9.766, 10.467, 7.699], [8.912, 0.401, 10.173], [5.522, 8.292, 9.9], [1.795, 1.519, 10.036], [3.32, 1.502, 9.454], [5.263, 5.107, 9.609], [10.098, 6.156, 10.942], [3.003, 5.303, 5.154], [2.064, 6.485, 7.318], [8.057, 0.341, 11.605], [8.549, 5.266, 14.748], [3.825, 3.022, 9.659], [3.461, 5.498, 16.605], [3.913, 1.186, 6.427], [8.561, 6.486, 10.859], [6.682, 4.288, 9.561], [0.937, 4.615, 14.35], [2.67, 7.299, 18.246], [9.46, 9.825, 6.209], [7.757, 5.172, 10.359], [7.665, 1.368, 8.04], [1.809, 9.397, 5.95], [8.056, 7.667, 9.813], [6.841, 5.403, 6.932], [6.835, 9.361, 7.959], [6.604, 10.222, 11.232], [0.562, 2.679, 10.25], [6.793, 7.977, 8.814], [0.389, 10.054, 5.425], [3.007, 0.001, 5.717], [3.763, 2.449, 13.411], [3.948, 2.685, 5.708], [3.775, 4.562, 9.111], [1.074, 7.456, 8.153], [0.328, 6.162, 5.388], [9.141, 1.09, 8.715], [9.542, 6.713, 6.266], [4.137, 2.866, 14.958], [3.537, 4.511, 7.481], [4.196, 0.274, 10.106], [6.508, 2.92, 10.383], [0.932, 4.234, 10.107], [3.166, 1.264, 7.872], [1.465, 8.93, 7.513], [7.656, 1.784, 12.32], [4.37, 9.072, 12.196], [2.218, 7.992, 5.188], [9.068, 10.034, 12.536], [6.378, 2.806, 12.029], [8.254, 5.712, 6.152], [10.49, 2.224, 11.644], [6.946, 0.243, 7.089], [2.133, 5.036, 13.362], [9.845, 8.723, 23.408], [2.841, 2.226, 21.839], [8.09, 4.63, 23.835], [8.094, 0.816, 22.32], [9.84, 2.228, 21.836], [4.592, 0.816, 22.323], [6.563, 1.813, 19.641], [3.381, 1.647, 17.481], [2.842, 7.474, 21.823], [1.093, 9.868, 23.84], [6.435, 1.05, 17.806], [8.096, 9.872, 23.841], [9.844, 4.946, 22.02], [6.344, 8.725, 23.412], [6.342, 10.2, 22.031], [1.095, 6.061, 22.303], [4.923, 4.106, 18.385], [8.181, 6.065, 20.157], [4.59, 9.871, 23.846], [1.301, 7.028, 15.881], [9.848, 7.474, 21.82], [2.844, 3.479, 23.421], [6.343, 3.482, 23.416], [8.091, 2.186, 23.792], [2.85, 1.597, 19.419], [9.842, 3.48, 23.418], [9.845, 10.2, 22.024], [2.865, 9.858, 18.837], [5.041, 1.504, 16.345], [10.161, 5.774, 16.058], [4.594, 2.184, 23.796], [0.249, 9.616, 17.448], [6.391, 5.305, 19.32], [1.093, 0.815, 22.318], [9.898, 10.452, 19.205], [1.134, 6.307, 20.138], [1.093, 7.425, 23.779], [9.72, 7.285, 19.601], [1.094, 4.624, 23.836], [3.262, 5.178, 18.681], [2.22, 3.54, 19.136], [4.822, 0.031, 15.176], [6.343, 4.947, 22.015], [8.096, 7.432, 23.774], [6.338, 2.227, 21.836], [2.845, 4.944, 22.022], [2.39, 8.171, 19.969], [8.094, 6.065, 22.301], [0.603, 8.865, 19.976], [4.595, 4.628, 23.837], [8.009, 6.79, 12.384], [2.843, 8.722, 23.411], [8.628, 8.88, 19.152], [8.356, 1.611, 16.451], [1.089, 2.181, 23.793], [4.523, 6.039, 20.078], [3.503, 8.164, 15.608], [4.656, 1.188, 20.181], [6.345, 7.477, 21.822], [1.997, 10.378, 15.594], [1.009, 1.039, 20.1], [9.545, 6.726, 17.679], [6.736, 2.719, 15.835], [9.553, 1.589, 18.05], [4.597, 7.431, 23.774], [8.172, 10.299, 15.928], [3.238, 9.779, 14.003], [2.843, 10.199, 22.027], [6.567, 6.108, 17.57], [7.408, 3.562, 19.334], [4.594, 6.063, 22.301], [2.108, 9.115, 17.107], [10.08, 3.549, 19.527], [0.041, 4.199, 17.045], [1.756, 5.958, 12.107], [9.785, 1.806, 15.081], [1.471, 2.516, 16.002], [3.249, 5.999, 14.143], [3.012, 3.779, 12.805], [9.318, 3.404, 13.3], [1.502, 9.188, 13.246], [5.131, 6.419, 12.128], [6.475, 4.193, 12.81], [5.801, 4.837, 15.722], [10.144, 9.816, 14.674], [7.54, 8.3, 17.002], [2.801, 1.17, 13.37], [8.167, 0.842, 20.209], [0.721, 9.968, 11.195]]}, "structure_after_r2SCAN": {"cell_angstrom": [10.5, 10.5, 29.0], "elements": "O O Si O Si O Si O O O O Si O Si O O Si O O O O O O Si O O O O Si O O O Si Si Si O O Si O O Si O Si O O Si Si O O Si O Si Si O Si Si O O O O O O O O O O O Si O O Si Si Hf O O Hf O Hf Hf O O O O O O Hf O Hf O O O O O Hf Hf O Hf Hf O O Hf Hf O O Hf Hf Hf O O Hf O Hf O O O O O O Hf Hf O O O Hf O Hf O O O O O O O O O O O O Hf O O O Hf Hf Sr O O O Sr O O Sr O Sr O La La Sr O O Sr", "tags": "11100011000100101010111111001111011110100100110001010000101110011011010122222211221222221121222212211121121121211122221212121121112111112112112111111111111111111", "positions_angstrom": [[6.417, 6.721, 14.288], [2.873, 5.6, 9.881], [1.259, 5.79, 10.489], [10.055, 2.446, 8.95], [4.059, 4.326, 6.0], [10.076, 6.903, 7.792], [2.914, 6.558, 15.436], [4.988, 1.978, 12.297], [9.13, 8.247, 5.914], [6.52, 6.773, 7.755], [8.006, 0.011, 5.846], [5.135, 9.592, 10.812], [5.602, 4.932, 5.935], [1.937, 6.441, 5.693], [1.282, 7.402, 9.735], [5.473, 0.71, 6.583], [7.989, 6.607, 13.937], [7.048, 4.171, 7.987], [9.0, 7.574, 14.741], [9.766, 10.467, 7.699], [8.904, 0.376, 10.144], [5.506, 8.249, 9.853], [1.793, 1.477, 10.01], [3.32, 1.482, 9.452], [5.254, 5.078, 9.612], [10.093, 6.1, 10.796], [3.003, 5.303, 5.154], [2.064, 6.485, 7.318], [8.047, 0.279, 11.563], [8.529, 5.174, 14.585], [3.822, 3.002, 9.654], [3.465, 5.35, 16.384], [3.913, 1.186, 6.427], [8.57, 6.466, 10.783], [6.672, 4.267, 9.55], [0.962, 4.514, 14.228], [2.718, 7.138, 18.008], [9.46, 9.825, 6.209], [7.738, 5.165, 10.325], [7.665, 1.368, 8.04], [1.809, 9.397, 5.95], [8.078, 7.672, 9.769], [6.841, 5.403, 6.932], [6.835, 9.361, 7.959], [6.6, 10.174, 11.153], [0.58, 2.645, 10.237], [6.793, 7.977, 8.814], [0.389, 10.054, 5.425], [3.007, 0.001, 5.717], [3.716, 2.355, 13.234], [3.948, 2.685, 5.708], [3.77, 4.539, 9.109], [1.074, 7.456, 8.153], [0.328, 6.162, 5.388], [9.141, 1.09, 8.715], [9.542, 6.713, 6.266], [4.097, 2.764, 14.776], [3.537, 4.511, 7.481], [4.2, 0.237, 10.056], [6.54, 2.876, 10.328], [0.978, 4.188, 10.072], [3.166, 1.264, 7.872], [1.465, 8.93, 7.513], [7.636, 1.716, 12.278], [4.38, 8.987, 12.104], [2.218, 7.992, 5.188], [9.051, 9.935, 12.456], [6.367, 2.742, 11.966], [8.254, 5.712, 6.152], [10.49, 2.173, 11.612], [6.946, 0.243, 7.089], [2.142, 4.939, 13.224], [9.867, 8.482, 23.142], [2.863, 1.985, 21.574], [8.112, 4.389, 23.569], [8.115, 0.574, 22.054], [9.861, 1.987, 21.571], [4.614, 0.574, 22.057], [6.571, 1.594, 19.403], [3.399, 1.441, 17.265], [2.863, 7.232, 21.557], [1.115, 9.626, 23.574], [6.448, 0.874, 17.553], [8.118, 9.631, 23.575], [9.865, 4.705, 21.754], [6.365, 8.483, 23.146], [6.363, 9.959, 21.765], [1.116, 5.82, 22.037], [4.926, 3.914, 18.092], [8.208, 5.83, 19.892], [4.611, 9.63, 23.58], [1.344, 6.934, 15.678], [9.87, 7.233, 21.554], [2.865, 3.238, 23.155], [6.364, 3.241, 23.15], [8.113, 1.945, 23.526], [2.867, 1.391, 19.195], [9.863, 3.239, 23.153], [9.866, 9.959, 21.759], [2.884, 9.678, 18.636], [5.047, 1.397, 16.131], [10.19, 5.676, 15.839], [4.616, 1.943, 23.53], [0.27, 9.451, 17.225], [6.403, 5.086, 19.066], [1.115, 0.574, 22.053], [9.913, 10.261, 18.977], [1.169, 6.084, 19.864], [1.115, 7.184, 23.513], [9.732, 7.095, 19.361], [1.115, 4.383, 23.571], [3.262, 4.985, 18.436], [2.224, 3.333, 18.846], [4.847, -0.052, 14.946], [6.365, 4.706, 21.749], [8.118, 7.19, 23.508], [6.36, 1.985, 21.57], [2.866, 4.703, 21.757], [2.41, 7.98, 19.735], [8.115, 5.823, 22.035], [0.62, 8.656, 19.728], [4.616, 4.387, 23.571], [8.037, 6.784, 12.292], [2.864, 8.481, 23.145], [8.637, 8.688, 18.943], [8.348, 1.456, 16.288], [1.11, 1.94, 23.527], [4.546, 5.806, 19.829], [3.556, 8.049, 15.421], [4.676, 0.959, 19.929], [6.367, 7.236, 21.556], [2.016, 10.265, 15.42], [1.034, 0.816, 19.857], [9.565, 6.607, 17.443], [6.759, 2.587, 15.609], [9.593, 1.425, 17.846], [4.618, 7.189, 23.508], [8.189, 10.146, 15.78], [3.232, 9.688, 13.844], [2.865, 9.957, 21.761], [6.6, 5.927, 17.347], [7.407, 3.336, 19.062], [4.615, 5.822, 22.036], [2.136, 8.96, 16.903], [10.08, 3.404, 19.283], [0.016, 4.095, 16.838], [1.703, 5.93, 12.052], [9.804, 1.646, 14.944], [1.474, 2.398, 15.893], [3.303, 5.884, 13.964], [2.971, 3.68, 12.609], [9.314, 3.278, 13.265], [1.525, 9.048, 13.08], [5.131, 6.435, 12.052], [6.428, 4.127, 12.753], [5.82, 4.698, 15.481], [10.178, 9.693, 14.569], [7.478, 8.165, 16.832], [2.776, 1.063, 13.168], [8.167, 0.616, 19.951], [0.706, 9.868, 11.088]]}, "run_times": ["melt and quench of 2 cells with the learned potential PET-MAD, 64 runs (161 atoms): 2,054 to 5,359 s each on 4 vCPUs (AMD EPYC, Intel Xeon).", "r²SCAN relaxation, 128 runs (161 atoms): 134 to 1,491 s each on 16 vCPUs (AMD EPYC, Intel Xeon).", "HSE06 single point, 4 runs (161 atoms): 350 to 534 s each on 16 vCPUs (AMD EPYC)."]}